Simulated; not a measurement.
{"formula": "Y5Rh2In", "space_group": "I4/mcm", "property": "orbital make-up of the electronic states", "method": {"name": "r²SCAN, with Löwdin's projections of the states", "program": "our DFT code", "known_error": "In our tests on 61 crystals, our DFT code and VASP agreed within 0.05 eV on a centre and 1 point on a share nine times in ten, but another choice of orbitals often changes a share by 10 to 60% of itself, and typically moves a centre by 0.1 eV, or by 0.3 for an early metal's d and 0.7 for a metal's p."}, "notes": ["Our DFT code projects the states on free atoms' orbitals, made orthogonal by Löwdin's method, and our own script averages over energy, so counts and shares are approximate.", "A shell's centre is the mean energy of the middle 80% of its filled states, over all its element's atoms, and its marks are the means around their 10% and 90% points. Its count includes its share of the bonds, so a formally empty shell has one too.", "Energies are from the Fermi level, and states are counted down to −12 eV, or −17 for Y 4d, In 5s and In 5p. A shell may have gaps between its marks, so its centre is a mean and needn't be a level. Weight in a distant band can pull a mark far out, and the centre too.", "Densities of states are of both spins, and are converged to about 5%, except beside narrow peaks and in dips. Those at the Fermi level are averaged over about 0.1 eV, so beside a steep edge they take in its tail.", "The rest of the states lies in shells that aren't named, such as most elements' outer s, or in no orbital, as between the atoms. Most metals' empty p shells aren't projected on, so their neighbours' counts and shares take in part of that weight.", "The d shell of Y is wide enough to take in part of the neighbours' states, so its weight in the filled states and at the Fermi level can be too high.", "These states are calculated without spin–orbit coupling, which would split In 5p."], "caution": "The crystal's structure or ground state is in some doubt; see the notes after the results.", "structure": {"cell": {"a": 7.763, "c": 13.592}, "sites": [["Y", "4c", 0, 0, 0], ["Y", "16l", 0.1592, 0.6592, 0.1349], ["Rh", "8h", 0.3602, 0.8602, 0], ["In", "4a", 0, 0, 0.25]], "relaxed_in": "r²SCAN", "starting_structure": "a calculated one from the Alexandria database"}, "values": {"filled_shells": {"Y 4d": {"electrons_per_atom": 1.9, "centre_eV": -1.91, "lower_mark_eV": -3.7, "upper_mark_eV": -0.2}, "Rh 4d": {"electrons_per_atom": 8.4, "centre_eV": -2.59, "lower_mark_eV": -3.3, "upper_mark_eV": -1.6}, "In 5s": {"electrons_per_atom": 1.2, "centre_eV": -5.79, "lower_mark_eV": -6.4, "upper_mark_eV": -3.3}, "In 5p": {"electrons_per_atom": 2.7, "centre_eV": -1.63, "lower_mark_eV": -3.4, "upper_mark_eV": -0.5}}, "states_at_the_fermi_level_per_eV_per_atom": 0.84, "mean_states_per_eV_per_atom_in_ranges_from_the_fermi_level": {"−1.5 to 0 eV": 0.66, "−0.3 to 0 eV": 0.79, "0 to 0.3 eV": 0.95, "0 to 1.5 eV": 1.05}, "shares_at_the_fermi_level_percent": {"Y 4d": 68, "Rh 4d": 9, "In 5p": 9, "the rest": 14}, "states_at_the_fermi_level_per_eV_per_atom_of_its_element": {"Y 4d": 0.91, "Rh 4d": 0.31, "In 5s": 0.016, "In 5p": 0.58}}, "ground_state": {"method": "r²SCAN", "program": "our DFT code", "energy_above_hull_meV_per_atom": 17, "magnetic_order": "ferromagnetic", "kind_of_order_is_decided_in_this_method": false}, "notes_on_the_results": {"notes": ["Within 1.5 eV of the Fermi level the density of states, per eV and atom and averaged over about 0.1 eV, is highest (1.45) at +1.10 eV. Within 1.5 eV of the Fermi level it is lowest (0.44) at −0.70 eV.", "The remaining notes are on the crystal's structure and ground state.", "The magnetic order is undecided, since a rougher run with opposed spins, which are slight within the atomic spheres, ended near or below parallel spins and wasn't followed up. DFT often gives a metal weak moments that the real one lacks, so this one's may not be real."]}, "run_times": {"this_property": ["Our DFT code, r²SCAN single point with density of states (16 atoms, 6×6×6 k-mesh, 10×10×10 k-mesh for the density of states, spin-polarised): 2.0 min on 16 vCPUs (AMD EPYC)."]}}